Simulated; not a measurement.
{"formula": "NbRhS4", "space_group": "Pmn2_1", "property": "electric field gradients and quadrupole couplings", "method": {"name": "r²SCAN+rVV10", "program": "dft", "known_error": "In our tests on 74 crystals, 83 quadrupole couplings of various elements lay typically 10% from the measured ones, and within 25% four times in five, though small ones can be far off."}, "notes": ["The gradients are for atoms at rest. Vzz is the tensor's principal value of largest size. A coupling is the size of eQVzz/h, for the isotope's tabulated quadrupole moment Q (Stone, IAEA, INDC(NDS)-0833, 2021). A site's number counts its element's sites in the structure's order."], "caution": "The crystal's structure or ground state is in some doubt; see the notes after the results.", "structure": {"cell": {"a": 3.452, "b": 11.388, "c": 11.723}, "sites": [["Rh", "2a", 0, 0.0341, 0], ["Rh", "2a", 0, 0.2375, 0.4973], ["Nb", "2a", 0, 0.5522, 1.0007], ["Nb", "2a", 0, 0.7554, 0.4984], ["S", "2a", 0, 0.0577, 0.3948], ["S", "2a", 0, 0.1884, 0.862], ["S", "2a", 0, 0.3515, 0.1119], ["S", "2a", 0, 0.3905, 0.6369], ["S", "2a", 0, 0.5546, 0.3885], ["S", "2a", 0, 0.7017, 0.8659], ["S", "2a", 0, 0.8545, 0.1019], ["S", "2a", 0, 0.9065, 0.632]], "relaxed_in": "r²SCAN+rVV10", "starting_structure": "a guess, made by putting other elements into another crystal's structure, and relaxing or resizing it with learned potentials"}, "values": {"sites": {"Rh1": {"Vzz_1e21_V_per_m2": 3.22, "asymmetry": 0.11}, "Rh2": {"Vzz_1e21_V_per_m2": 3.5, "asymmetry": 0.14}, "Nb1": {"Vzz_1e21_V_per_m2": -7.38, "asymmetry": 0.02, "Vzz_axis": "at 32° to its shortest bond (to S)", "isotope": "93Nb", "quadrupole_coupling_size_MHz": 57.1, "highest_NQR_line_MHz": 9.52}, "Nb2": {"Vzz_1e21_V_per_m2": -7.32, "asymmetry": 0.06, "Vzz_axis": "at 32° to its shortest bond (to S)", "isotope": "93Nb", "quadrupole_coupling_size_MHz": 56.6, "highest_NQR_line_MHz": 9.43}, "S1": {"Vzz_1e21_V_per_m2": -5.58, "asymmetry": 0.0, "isotope": "33S", "quadrupole_coupling_size_MHz": 9.36, "highest_NQR_line_MHz": 4.68}, "S2": {"Vzz_1e21_V_per_m2": 8.41, "asymmetry": 0.1, "isotope": "33S", "quadrupole_coupling_size_MHz": 14.1, "highest_NQR_line_MHz": 7.07}, "S3": {"Vzz_1e21_V_per_m2": -3.14, "asymmetry": 0.47, "isotope": "33S", "quadrupole_coupling_size_MHz": 5.27, "highest_NQR_line_MHz": 2.73}, "S4": {"Vzz_1e21_V_per_m2": 8.49, "asymmetry": 0.12, "isotope": "33S", "quadrupole_coupling_size_MHz": 14.2, "highest_NQR_line_MHz": 7.14}, "S5": {"Vzz_1e21_V_per_m2": -3.39, "asymmetry": 0.35, "isotope": "33S", "quadrupole_coupling_size_MHz": 5.69, "highest_NQR_line_MHz": 2.9}, "S6": {"Vzz_1e21_V_per_m2": -10.3, "asymmetry": 0.22, "isotope": "33S", "quadrupole_coupling_size_MHz": 17.3, "highest_NQR_line_MHz": 8.7}, "S7": {"Vzz_1e21_V_per_m2": -5.62, "asymmetry": 0.03, "isotope": "33S", "quadrupole_coupling_size_MHz": 9.43, "highest_NQR_line_MHz": 4.72}, "S8": {"Vzz_1e21_V_per_m2": -10.2, "asymmetry": 0.22, "isotope": "33S", "quadrupole_coupling_size_MHz": 17.1, "highest_NQR_line_MHz": 8.61}}}, "ground_state": {"method": "r²SCAN+rVV10", "program": "dft", "energy_above_hull_meV_per_atom": 0, "magnetic_order": "none"}, "notes_on_the_results": {"notes": ["By Löwdin's projections, Nb1's d orbitals hold 3.88 electrons, and dxy + dx²−y² − (dxz + dyz)/2 − dz² is −0.19, with z along the axis of Vzz; Nb2's d orbitals hold 3.88 electrons, and dxy + dx²−y² − (dxz + dyz)/2 − dz² is −0.19, with z along the axis of Vzz. These counts move charge from anions to cations, so they compare only between sites with like neighbours, and to about 0.03 electron. A positive imbalance makes Vzz more positive, but uneven p orbitals, which aren't counted, often outweigh it.", "The remaining notes are on the crystal's structure and ground state.", "In r²SCAN+rVV10, a gap as narrow as this crystal's is often half the real one, or less."]}, "run_times": {"this_property": ["r²SCAN+rVV10 single point with electric field gradients (24 atoms, 96 k-points): 24 s on 16 vCPUs (AMD EPYC).", "r²SCAN+rVV10 single point (24 atoms, 96 k-points): 33 s on 16 vCPUs (AMD EPYC).", "Together these used 15 vCPU-minutes."]}}